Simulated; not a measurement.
{"formula": "CsSrNpBr6", "space_group": "P-31c", "property": "magnetic ground state among collinear orders", "method": {"name": "r²SCAN+U (U = 1 eV on Np)", "program": "dft", "known_error": "Our tests don't give its error for the magnetic order of a compound of Np or Pu, and it can choose the wrong order, or give one to a crystal that really has none."}, "notes": ["The moments are spins alone, and a site's is that within a sphere whose radius is about 0.4 of its atom's shortest bond.", "The values with spin–orbit coupling rest on a further run, with no atom moved and the spins started along c. All the others leave it out. A small change in an actinide's spin doesn't show that the coupling matters little.", "The moments on neptunium are the spins alone, without the orbital moment, which opposes the spin and is usually as large or larger. The real moments on neptunium, and their order, may be quite different, or they may vanish.", "With spin–orbit coupling a gap in r²SCAN+U is usually too narrow, so it needn't be nearer the real one than the gap without."], "caution": "Some of these results are doubtful; see the notes after them.", "structure": {"cell": {"a": 7.864, "c": 15.332}, "sites": [["Cs", "2b", 0, 0, 0], ["Sr", "2c", "1/3", "2/3", 0.25], ["Np", "2d", "2/3", "1/3", 0.25], ["Br", "12i", 0.0124, 0.3798, 0.6416]], "relaxed_in": "r²SCAN+U (U = 1 eV on Np)", "starting_structure": "a calculated one from the Alexandria database"}, "values": {"magnetic_order": "ferromagnetic", "kind_of_order_is_decided_in_this_method": false, "net_moment_μB_per_formula_unit": 4.0, "magnetisation_T": 0.11, "site_moments_μB": {"Np": 3.78}, "with_spin_orbit": {"sizes_of_spin_moments_μB": {"Np": 3.65}, "net_spin_moment_μB_per_formula_unit": 3.88}, "without_it_on_the_same_k_points": {"sizes_of_spin_moments_μB": {"Np": 3.78}, "net_spin_moment_μB_per_formula_unit": 4.0}}, "ground_state": {"method": "r²SCAN+U", "program": "dft", "energy_above_hull_meV_per_atom": 32}, "notes_on_the_results": {"notes": ["The magnetic order is undecided, since the lowest states are too close to rank with confidence. One of them has opposed spins and no net moment, and the values are for another. The spins lie 7.9 Å or more apart and hardly couple, so they would be paramagnetic at all but the lowest temperatures.", "This is the lowest state found from six collinear starts. With the full k-points, and relaxed only where that promised a gain, the best other state, in which the share of Np–Np pairs that are opposed is none at 7.86 Å and all at 8.91 Å, lies within 0.1 meV per Np of it.", "The electrons with a U may settle in several states, and this is the lowest that a search found in this cell."]}}